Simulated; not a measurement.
{"formula": "SrF2", "space_group": "Fm-3m", "property": "Bader charges", "method": {"name": "r²SCAN, with Bader's analysis of the density", "program": "our DFT code", "known_error": "In our tests on over 100 crystals, our DFT code's and VASP's mean charges of an element differed by 0.01 e in the median, and by about 0.3 e at most, in perchlorates, where our DFT code's match a calculation with all the electrons."}, "notes": ["A Bader charge is not an oxidation state: in a salt it's usually smaller, and in an alloy it also counts how the atoms share the space.", "Our own script averages the atoms' charges, and gives any maximum of the density on a bond between two like atoms of a non-metal or metalloid to those atoms.", "The remaining notes are on the crystal's structure and ground state.", "The gap of a halide in r²SCAN is typically 25 to 35% too narrow, by our tests."], "values": {"mean_charges_e": {"Sr": 1.72, "F": -0.86}, "mean_basin_volumes_Å3": {"Sr": 16.4, "F": 15.8}}, "structure": {"cell": {"a": 5.791}, "sites": [["Sr", "4a", 0, 0, 0], ["F", "8c", 0.25, 0.25, 0.25]], "relaxed_in": "r²SCAN", "starting_structure": "a measured one from the Crystallography Open Database"}, "ground_state": {"method": "r²SCAN", "program": "our DFT code", "energy_above_hull_meV_per_atom": 0, "magnetic_order": "none"}, "run_times": {"this_property": ["Our DFT code, r²SCAN single point with Bader charges (3 atoms, 9×9×9 k-mesh): 1 s on 4 vCPUs (AMD EPYC)."]}}